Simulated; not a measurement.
{"formula": "Ba2Au4In2Ga", "space_group": "I4/mmm", "property": "Mössbauer parameters", "of": {"nucleus": "197Au"}, "method": {"name": "r²SCAN", "program": "dft", "known_error": "Those of linear gold(I) were 11 to 38% too small, and those of square-planar gold(III) up to 1.9 mm/s off, most of all where the measured one is near zero."}, "notes": ["Spin–orbit coupling is left out, which can move the gradients at and beside Au and In. In our tests it moved some heavy elements' by next to nothing, and Bi's in Bi₂Se₃ by over half.", "The line was fitted to shifts from −1.47 to +2.45 mm/s, so one outside that range may be further off."], "values": {"sites": {"Au": {"isomer_shift_mm_per_s": null, "quadrupole_splitting_mm_per_s": -3.0, "Vzz_1e21_V_per_m2": -27.9, "asymmetry": 0.28, "Vzz_axis": "at right angles to c (towards a neighbouring Ga)"}}}, "structure": {"cell": {"a": 7.184, "c": 9.089}, "sites": [["Ba", "4d", 0, 0.5, 0.25], ["Au", "8h", 0.2555, 0.2555, 0], ["In", "4e", 0, 0, 0.3306], ["Ga", "2a", 0, 0, 0]], "relaxed_in": "r²SCAN", "starting_structure": "a calculated one from the Alexandria database"}, "ground_state": {"method": "r²SCAN", "program": "dft", "energy_above_hull_meV_per_atom": 122, "magnetic_order": "none"}, "notes_on_the_results": {"notes": ["The parameters are for atoms at rest. Velocities are for the γ ray of 77.3 keV. The splitting has the sign of eQVzz, for the ground level's tabulated quadrupole moment Q of +547 mb (Stone, IAEA, INDC(NDS)-0833, 2021).", "At Au the isomer shift comes out as +5.55 mm/s.", "By Löwdin's projections in the DFT code, Au's d orbitals hold 9.69 electrons, and dxy + dx²−y² − (dxz + dyz)/2 − dz² is +0.06, with z along the axis of Vzz. These counts move charge from anions to cations, so they compare only between sites with like neighbours, and to about 0.03 electron. A positive imbalance makes Vzz more positive, but uneven p orbitals, which aren't counted, often outweigh it.", "The isomer shift is against a source in Pt, from the density at the nucleus by a straight line that is fitted to the measured shifts of 12 sites. It misses those by nearly a fifth of their range, so the shift isn't given as a value."]}, "run_times": {"this_property": ["r²SCAN single point with electric field gradients (9 atoms, 12×12×12 k-mesh): 69 s on 4 vCPUs (Intel Xeon).", "r²SCAN single point with electric field gradients on a coarser k-mesh as a check (9 atoms, 10×10×10 k-mesh): 67 s on 4 vCPUs (Intel Xeon).", "r²SCAN single point (9 atoms, 384 k-points): 36 s on 4 vCPUs (Intel Xeon).", "Together these used 11 vCPU-minutes."]}}